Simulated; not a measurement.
{"formula": "Ti4MoGe3", "space_group": "I4/mcm", "property": "relaxed structure and formation energy", "method": {"name": "r²SCAN", "program": "dft", "known_error": "On alloys and other crystals with few anions or none in our tests, it missed measured formation enthalpies by 0.05 eV per atom and volumes by 1.5% on average. Its competing phases and elements may have used any of our builds. Put on one zero, their energies agreed within 0.13 meV per atom in nine of ten, but about one magnetic run in fifty ended in another state."}, "notes": ["A learned potential took the relaxation's first steps, and DFT finished it. No distortion of lower symmetry was looked for, except any that an order of spins or orbitals brings, so the crystal may be unstable against one.", "The hull is built from a list of measured and predicted phases of these elements, in the same method. Most of those were relaxed by a learned potential and then loosely by DFT, which in a few left the potential's cell as it was.", "In our tests the cohesive energies of 22 transition metals missed by 0.4 eV per atom on average, and a compound carries its elements' errors in proportion.", "The states at the Fermi level are averaged over about 0.1 eV.", "A label such as Ge1 counts that element's sites, in the structure's order.", "The formation energy is relative to ω-Ti (lower in r²SCAN than its usual form), bcc Mo and diamond Ge.", "Our list of phases has no other structure of this formula, so none was compared."], "values": {"formation_energy_eV_per_atom": -0.658, "energy_above_hull_meV_per_atom": 0, "cohesive_energy_eV_per_atom": 5.16, "band_gap_eV": 0.0, "states_at_fermi_level_per_eV_per_atom": 0.5, "unenhanced_sommerfeld_coefficient_mJ_per_K2_per_mol_of_atoms": 1.19, "density_g_per_cm3": 6.69, "volume_Å3_per_atom": 15.68, "magnetic_order": "none", "dimensions_of_bonding": 3, "is_polar": false, "nearest_neighbours_Å": {"Ge–Ge": 2.54, "Mo–Mo": 2.54, "Mo–Ge": 2.62, "Ti–Ge": 2.64}, "neighbours": {"Ti": "6 Ge at 2.64 to 2.91 Å, 7 Ti at 2.82 to 3.31 Å and 2 Mo at 3.13 Å", "Mo": "2 Mo at 2.54 Å, 4 Ge at 2.62 Å and 8 Ti at 3.13 Å", "Ge1": "2 Ge at 2.54 Å and 8 Ti at 2.66 Å", "Ge2": "2 Mo at 2.62 Å and 8 Ti (2 at 2.64, 2 at 2.65 and 4 at 2.91 Å)"}, "lowest_mixture_of_other_formulas": [{"formula": "Ti5Ge3", "space_group": "P6_3/mcm", "share_of_atoms": 0.4, "formation_energy_eV_per_atom": -0.75, "structure_is_from": "the Materials Project"}, {"formula": "TiMoGe", "space_group": "Pnma", "share_of_atoms": 0.375, "formation_energy_eV_per_atom": -0.508, "structure_is_by_analogy": true}, {"formula": "Ti5Ge4", "space_group": "Pnma", "share_of_atoms": 0.225, "formation_energy_eV_per_atom": -0.737, "structure_is_from": "the Materials Project"}], "energy_above_that_mixture_meV_per_atom": -2}, "structure": {"cell": {"a": 9.933, "c": 5.084}, "sites": [["Ti", "16k", 0.0766, 0.2227, 0], ["Mo", "4b", 0, 0.5, 0.25], ["Ge", "4a", 0, 0, 0.25], ["Ge", "8h", 0.1634, 0.6634, 0]], "relaxed_in": "r²SCAN", "before_relaxation": {"source": "a calculated one from the Alexandria database", "space_group": "I4/mcm", "cell": {"a": 9.981, "c": 5.104}, "sites": [["Ti", "16k", 0.0762, 0.2227, 0], ["Mo", "4b", 0, 0.5, 0.25], ["Ge", "4a", 0, 0, 0.25], ["Ge", "8h", 0.1638, 0.6638, 0]]}}, "notes_on_the_results": {"notes": ["The relaxed crystal is itself among the listed phases, one from Alexandria.", "No lower state came from starting with parallel or opposed spins."]}, "run_times": {"relaxation_and_ground_state": ["The learned potential PET-MAD, first guess at the structure, which DFT may not use (16 atoms): 12 s on 4 vCPUs (AMD EPYC).", "r²SCAN single point, 8 runs: from 9 s (16 atoms, 45 k-points, spin-polarised) to 80 s (32 atoms, 80 k-points, spin-polarised, light settings) on 4 vCPUs, summing to 6.0 min.", "r²SCAN single point, 3 runs (16 atoms, 160 k-points, spin-polarised, light settings): 7 to 18 s each on 16 vCPUs (AMD EPYC), summing to 39 s.", "r²SCAN relaxation (16 atoms, 160 k-points, 5 steps): 33 s on 4 vCPUs (Intel Xeon 6975P-C).", "r²SCAN single point with band energies (16 atoms, 180 k-points, bands at 129 k-points): 22 s on 16 vCPUs (AMD EPYC).", "Together these used 43 vCPU-minutes."]}}